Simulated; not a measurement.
{"material": "amorphous Al₀.₅Si₀.₅O₁.₂₇N₀.₃₂ on 4H-SiC", "family": "amorphous insulators on GaN and silicon carbide", "design": {"channel": "4H-SiC", "host": "Al", "guest": "Si", "share": 0.5, "nitrogen": 0.2}, "what": "one periodic stack of amorphous Al₀.₅Si₀.₅O₁.₂₇N₀.₃₂ and 4H-SiC(0001), with two interfaces", "formula": "Al22C120H24N16O65Si142", "method": "Quenched from the melt with the learned potential PET-MAD, and partly relaxed in r²SCAN with the channel's inner planes held. The barriers use this stack's line-up, HSE06 edges for the channel, and dielectric-dependent PBE0 edges for the vibrating glass. The channel is two mirrored halves, whose backs are capped with hydrogen and face each other across a gap.", "check_against_measurements": {"summary": "Barriers for holes were compared with 18 photoemission values from three groups, mostly of simple oxides on GaN. A change of insulator within one group's values was 0.63 eV off, against 1.03 eV for predicting no change, but among the metal oxides alone it was hardly better than predicting no change. Barriers for electrons failed the same check (1.6 eV off, no better than no change), and oxynitrides, the interface's own dipole and the other properties are unchecked.", "properties": {"barrier for holes": {"bar": "missed, with an error in a change of 0.63 eV, where 0.5 was allowed and predicting no change gives 1.03", "least_change_taken_as_resolved": "0.65 eV"}}, "failed": {"barrier for electrons": "an error in a change of 1.63 eV, against a bar of 0.50 and 1.60 for predicting no change"}}, "known_limit": "Against 12 measured cases on GaN and SiC, ten of this method's conduction edges were within about 0.8 eV, as often high as low. MgO's was about 3 eV too low, and that of an oxide of Al and Ti 1.5 eV too high. So a change in the barrier for electrons between insulators was no better than predicting none.", "caveats": ["By our own rule, a cell is partly crystallised if its cations' strongest Bragg peak is over half a perfect crystal's. Glassy ones have 0.15 to 0.4 of it, and some lie between.", "The hybrid's gaps of these glasses can miss those of real films by about 2 eV either way. Silica's is 9.9 eV against a measured 8.9 (Afanas'ev and Stesmans, 2000), and MgO's barriers on GaN are 2.3 eV for holes and 0.1 for electrons, against a measured 1.2 and 2.8 (Supardan and colleagues, 2019)."], "against_photoemission": "This very pair wasn't compared. In the check's Al₂O₃ on 4H-SiC, the insulator's conduction edge over the channel's valence edge is 0.82 eV below one group's measured value, and the barrier for holes is 0.71 eV above one group's measured value. In the check's Al₂Hf₂O₇ on 4H-SiC, the insulator's conduction edge over the channel's valence edge is 0.24 eV below one group's measured value, and the barrier for holes is 1.01 eV above one group's measured value. In the check's SiO₂ on 4H-SiC, the insulator's conduction edge over the channel's valence edge is 0.13 eV above one group's measured value, and the barrier for holes is 0.88 eV above one group's measured value. Nitrogen moves the valence edge, and this design may miss by another amount.", "quench_ps": 13.8, "partly_crystallised": false, "strongest_bragg_peak_of_the_cations": 0.233, "barriers_ev": {"electrons": 1.841, "holes": 1.918}, "r2scan_gap_at_one_k_point_ev": 2.324, "largest_force_left_ev_angstrom": 0.103, "structure_from_learned_potential": {"lattice_angstrom": [[9.228, 5.328, 0.0], [-9.228, 5.328, 0.0], [0.0, 0.0, 44.908]], "sites_fractional": [["Si", 0.0013, 0.5094, 0.6083], ["Si", 0.1675, 0.8397, 0.6092], ["Si", 0.0037, 0.0068, 0.6129], ["Si", 0.1649, 0.3393, 0.61], ["Si", 0.3334, 0.6719, 0.61], ["Si", 0.3386, 0.1744, 0.6113], ["Si", 0.4968, 0.5057, 0.6124], ["Si", 0.6621, 0.8364, 0.6105], ["Si", 0.4997, 0.0012, 0.6101], ["Si", 0.6688, 0.338, 0.6103], ["Si", 0.8269, 0.6707, 0.6103], ["Si", 0.8354, 0.1774, 0.6107], ["C", 0.1694, 0.6744, 0.5954], ["C", 0.3355, 0.0061, 0.5966], ["C", 0.1686, 0.172, 0.5973], ["C", 0.3311, 0.5038, 0.5965], ["C", 0.4997, 0.8366, 0.5956], ["C", 0.5024, 0.3403, 0.5973], ["C", 0.6623, 0.6716, 0.596], ["C", 0.8338, 0.0054, 0.5991], ["C", 0.6659, 0.169, 0.5965], ["C", 0.8324, 0.5058, 0.596], ["C", 0.9986, 0.8382, 0.5971], ["C", 0.9998, 0.3393, 0.5955], ["Si", 0.1674, 0.6681, 0.5537], ["Si", 0.3339, 0.0013, 0.5543], ["Si", 0.1672, 0.1674, 0.5548], ["Si", 0.3331, 0.5005, 0.5545], ["Si", 0.5, 0.8334, 0.5538], ["Si", 0.5003, 0.3348, 0.5548], ["Si", 0.6653, 0.6674, 0.5543], ["Si", 0.8335, 0.0007, 0.5551], ["Si", 0.6664, 0.1669, 0.5543], ["Si", 0.8327, 0.501, 0.5541], ["Si", 0.9995, 0.8343, 0.5546], ["Si", 0.9999, 0.334, 0.5539], ["C", 0.1667, 0.5, 0.5403], ["C", 0.3333, 0.8333, 0.5403], ["C", 0.1667, 1.0, 0.5403], ["C", 0.3333, 0.3333, 0.5403], ["C", 0.5, 0.6667, 0.5403], ["C", 0.5, 0.1667, 0.5403], ["C", 0.6667, 0.5, 0.5403], ["C", 0.8333, 0.8333, 0.5403], ["C", 0.6667, 1.0, 0.5403], ["C", 0.8333, 0.3333, 0.5403], ["C", 0.0, 0.6667, 0.5403], ["C", 0.0, 0.1667, 0.5403], ["Si", 0.1667, 0.5, 0.4981], ["Si", 0.3333, 0.8333, 0.4981], ["Si", 0.1667, 1.0, 0.4981], ["Si", 0.3333, 0.3333, 0.4981], ["Si", 0.5, 0.6667, 0.4981], ["Si", 0.5, 0.1667, 0.4981], ["Si", 0.6667, 0.5, 0.4981], ["Si", 0.8333, 0.8333, 0.4981], ["Si", 0.6667, 1.0, 0.4981], ["Si", 0.8333, 0.3333, 0.4981], ["Si", 0.0, 0.6667, 0.4981], ["Si", 0.0, 0.1667, 0.4981], ["C", 0.1667, 0.6667, 0.484], ["C", 0.3333, 0.0, 0.484], ["C", 0.1667, 0.1667, 0.484], ["C", 0.3333, 0.5, 0.484], ["C", 0.5, 0.8333, 0.484], ["C", 0.5, 0.3333, 0.484], ["C", 0.6667, 0.6667, 0.484], ["C", 0.8333, 0.0, 0.484], ["C", 0.6667, 0.1667, 0.484], ["C", 0.8333, 0.5, 0.484], ["C", 0.0, 0.8333, 0.484], ["C", 0.0, 0.3333, 0.484], ["Si", 0.1667, 0.6667, 0.442], ["Si", 0.3333, 0.0, 0.442], ["Si", 0.1667, 0.1667, 0.442], ["Si", 0.3333, 0.5, 0.442], ["Si", 0.5, 0.8333, 0.442], ["Si", 0.5, 0.3333, 0.442], ["Si", 0.6667, 0.6667, 0.442], ["Si", 0.8333, 0.0, 0.442], ["Si", 0.6667, 0.1667, 0.442], ["Si", 0.8333, 0.5, 0.442], ["Si", 0.0, 0.8333, 0.442], ["Si", 0.0, 0.3333, 0.442], ["C", 1.0, 0.5, 0.4281], ["C", 0.1667, 0.8333, 0.4281], ["C", 0.0, 0.0, 0.4281], ["C", 0.1667, 0.3333, 0.4281], ["C", 0.3333, 0.6667, 0.4281], ["C", 0.3333, 0.1667, 0.4281], ["C", 0.5, 0.5, 0.4281], ["C", 0.6667, 0.8333, 0.4281], ["C", 0.5, 1.0, 0.4281], ["C", 0.6667, 0.3333, 0.4281], ["C", 0.8333, 0.6667, 0.4281], ["C", 0.8333, 0.1667, 0.4281], ["Si", 1.0, 0.5, 0.386], ["Si", 0.1667, 0.8333, 0.386], ["Si", 0.0, 0.0, 0.386], ["Si", 0.1667, 0.3333, 0.386], ["Si", 0.3333, 0.6667, 0.386], ["Si", 0.3333, 0.1667, 0.386], ["Si", 0.5, 0.5, 0.386], ["Si", 0.6667, 0.8333, 0.386], ["Si", 0.5, 1.0, 0.386], ["Si", 0.6667, 0.3333, 0.386], ["Si", 0.8333, 0.6667, 0.386], ["Si", 0.8333, 0.1667, 0.386], ["C", 0.1667, 0.6667, 0.3719], ["C", 0.3333, 0.0, 0.3719], ["C", 0.1667, 0.1667, 0.3719], ["C", 0.3333, 0.5, 0.3719], ["C", 0.5, 0.8333, 0.3719], ["C", 0.5, 0.3333, 0.3719], ["C", 0.6667, 0.6667, 0.3719], ["C", 0.8333, 0.0, 0.3719], ["C", 0.6667, 0.1667, 0.3719], ["C", 0.8333, 0.5, 0.3719], ["C", 0.0, 0.8333, 0.3719], ["C", 0.0, 0.3333, 0.3719], ["H", 0.1667, 0.6667, 0.3481], ["H", 0.3333, 0.0, 0.3481], ["H", 0.1667, 0.1667, 0.3481], ["H", 0.3333, 0.5, 0.3481], ["H", 0.5, 0.8333, 0.3481], ["H", 0.5, 0.3333, 0.3481], ["H", 0.6667, 0.6667, 0.3481], ["H", 0.8333, 0.0, 0.3481], ["H", 0.6667, 0.1667, 0.3481], ["H", 0.8333, 0.5, 0.3481], ["H", 0.0, 0.8333, 0.3481], ["H", 0.0, 0.3333, 0.3481], ["Si", 0.9993, 0.5049, 0.9993], ["Si", 0.1715, 0.8392, 0.0004], ["Si", 0.0058, 0.0042, 0.0005], ["Si", 0.1692, 0.334, 0.9997], ["Si", 0.3396, 0.6683, 0.0003], ["Si", 0.3355, 0.1735, 0.0023], ["Si", 0.5049, 0.5072, 0.0001], ["Si", 0.6701, 0.8372, 0.0019], ["Si", 0.4978, 0.9967, 0.0001], ["Si", 0.6641, 0.3306, 0.9977], ["Si", 0.837, 0.6702, 0.0016], ["Si", 0.8354, 0.1728, 0.9981], ["C", 0.1695, 0.6689, 0.0128], ["C", 0.3355, 0.0051, 0.0141], ["C", 0.1685, 0.1699, 0.0153], ["C", 0.3346, 0.5, 0.014], ["C", 0.5016, 0.8347, 0.0153], ["C", 0.5033, 0.3385, 0.0133], ["C", 0.6708, 0.67, 0.0149], ["C", 0.8384, 0.0061, 0.0127], ["C", 0.6659, 0.1654, 0.0131], ["C", 0.8319, 0.4988, 0.0137], ["C", 0.0041, 0.8373, 0.0147], ["C", 0.0034, 0.3389, 0.0124], ["Si", 0.1669, 0.6665, 0.0558], ["Si", 0.3335, 0.0008, 0.0564], ["Si", 0.1669, 0.1672, 0.0568], ["Si", 0.3333, 0.4997, 0.0561], ["Si", 0.5002, 0.8337, 0.0566], ["Si", 0.5011, 0.3346, 0.056], ["Si", 0.6672, 0.6668, 0.0566], ["Si", 0.8342, 0.0015, 0.0557], ["Si", 0.6666, 0.1663, 0.0555], ["Si", 0.8328, 0.499, 0.0559], ["Si", 0.0009, 0.8343, 0.0565], ["Si", 0.0006, 0.3347, 0.0555], ["C", 0.1667, 0.5, 0.07], ["C", 0.3333, 0.8333, 0.07], ["C", 0.1667, 1.0, 0.07], ["C", 0.3333, 0.3333, 0.07], ["C", 0.5, 0.6667, 0.07], ["C", 0.5, 0.1667, 0.07], ["C", 0.6667, 0.5, 0.07], ["C", 0.8333, 0.8333, 0.07], ["C", 0.6667, 1.0, 0.07], ["C", 0.8333, 0.3333, 0.07], ["C", 0.0, 0.6667, 0.07], ["C", 0.0, 0.1667, 0.07], ["Si", 0.1667, 0.5, 0.1121], ["Si", 0.3333, 0.8333, 0.1121], ["Si", 0.1667, 1.0, 0.1121], ["Si", 0.3333, 0.3333, 0.1121], ["Si", 0.5, 0.6667, 0.1121], ["Si", 0.5, 0.1667, 0.1121], ["Si", 0.6667, 0.5, 0.1121], ["Si", 0.8333, 0.8333, 0.1121], ["Si", 0.6667, 1.0, 0.1121], ["Si", 0.8333, 0.3333, 0.1121], ["Si", 0.0, 0.6667, 0.1121], ["Si", 0.0, 0.1667, 0.1121], ["C", 0.1667, 0.6667, 0.1262], ["C", 0.3333, 0.0, 0.1262], ["C", 0.1667, 0.1667, 0.1262], ["C", 0.3333, 0.5, 0.1262], ["C", 0.5, 0.8333, 0.1262], ["C", 0.5, 0.3333, 0.1262], ["C", 0.6667, 0.6667, 0.1262], ["C", 0.8333, 0.0, 0.1262], ["C", 0.6667, 0.1667, 0.1262], ["C", 0.8333, 0.5, 0.1262], ["C", 0.0, 0.8333, 0.1262], ["C", 0.0, 0.3333, 0.1262], ["Si", 0.1667, 0.6667, 0.1682], ["Si", 0.3333, 0.0, 0.1682], ["Si", 0.1667, 0.1667, 0.1682], ["Si", 0.3333, 0.5, 0.1682], ["Si", 0.5, 0.8333, 0.1682], ["Si", 0.5, 0.3333, 0.1682], ["Si", 0.6667, 0.6667, 0.1682], ["Si", 0.8333, 0.0, 0.1682], ["Si", 0.6667, 0.1667, 0.1682], ["Si", 0.8333, 0.5, 0.1682], ["Si", 0.0, 0.8333, 0.1682], ["Si", 0.0, 0.3333, 0.1682], ["C", 1.0, 0.5, 0.1821], ["C", 0.1667, 0.8333, 0.1821], ["C", 0.0, 0.0, 0.1821], ["C", 0.1667, 0.3333, 0.1821], ["C", 0.3333, 0.6667, 0.1821], ["C", 0.3333, 0.1667, 0.1821], ["C", 0.5, 0.5, 0.1821], ["C", 0.6667, 0.8333, 0.1821], ["C", 0.5, 1.0, 0.1821], ["C", 0.6667, 0.3333, 0.1821], ["C", 0.8333, 0.6667, 0.1821], ["C", 0.8333, 0.1667, 0.1821], ["Si", 1.0, 0.5, 0.2243], ["Si", 0.1667, 0.8333, 0.2243], ["Si", 0.0, 0.0, 0.2243], ["Si", 0.1667, 0.3333, 0.2243], ["Si", 0.3333, 0.6667, 0.2243], ["Si", 0.3333, 0.1667, 0.2243], ["Si", 0.5, 0.5, 0.2243], ["Si", 0.6667, 0.8333, 0.2243], ["Si", 0.5, 1.0, 0.2243], ["Si", 0.6667, 0.3333, 0.2243], ["Si", 0.8333, 0.6667, 0.2243], ["Si", 0.8333, 0.1667, 0.2243], ["C", 0.1667, 0.6667, 0.2383], ["C", 0.3333, 0.0, 0.2383], ["C", 0.1667, 0.1667, 0.2383], ["C", 0.3333, 0.5, 0.2383], ["C", 0.5, 0.8333, 0.2383], ["C", 0.5, 0.3333, 0.2383], ["C", 0.6667, 0.6667, 0.2383], ["C", 0.8333, 0.0, 0.2383], ["C", 0.6667, 0.1667, 0.2383], ["C", 0.8333, 0.5, 0.2383], ["C", 0.0, 0.8333, 0.2383], ["C", 0.0, 0.3333, 0.2383], ["H", 0.1667, 0.6667, 0.2621], ["H", 0.3333, 0.0, 0.2621], ["H", 0.1667, 0.1667, 0.2621], ["H", 0.3333, 0.5, 0.2621], ["H", 0.5, 0.8333, 0.2621], ["H", 0.5, 0.3333, 0.2621], ["H", 0.6667, 0.6667, 0.2621], ["H", 0.8333, 0.0, 0.2621], ["H", 0.6667, 0.1667, 0.2621], ["H", 0.8333, 0.5, 0.2621], ["H", 0.0, 0.8333, 0.2621], ["H", 0.0, 0.3333, 0.2621], ["O", 0.1696, 0.8489, 0.6461], ["Si", 0.3452, 0.1968, 0.6835], ["O", 0.3875, 0.0645, 0.9214], ["N", 0.9926, 0.2047, 0.7095], ["O", 0.8449, 0.1993, 0.9625], ["Si", 0.1585, 0.5839, 0.8225], ["Al", 0.073, 0.1908, 0.6745], ["O", 0.1948, 0.1543, 0.9141], ["O", 0.0045, 0.8511, 0.7372], ["N", 0.17, 0.8308, 0.9617], ["Al", 0.2499, 0.6404, 0.8906], ["Si", 0.3306, 0.9068, 0.94], ["Si", 0.7432, 0.6104, 0.847], ["O", 0.4314, 0.3766, 0.7572], ["N", 0.4028, 0.7169, 0.8658], ["Al", 0.422, 0.5881, 0.8437], ["Al", 0.333, 0.4758, 0.6738], ["O", 0.8713, 0.4148, 0.6895], ["Al", 0.4594, 0.0724, 0.8817], ["O", 0.2321, 0.8405, 0.724], ["Si", 0.0048, 0.6889, 0.9497], ["N", 0.0252, 0.0185, 0.6514], ["O", 0.9205, 0.214, 0.866], ["N", 0.3371, 0.6854, 0.6492], ["O", 0.1652, 0.7379, 0.8192], ["O", 0.0118, 0.5259, 0.644], ["O", 0.1591, 0.3452, 0.6468], ["O", 0.1104, 0.9442, 0.8085], ["N", 0.2047, 0.0325, 0.6952], ["O", 0.5959, 0.8644, 0.8051], ["Al", 0.8127, 0.3204, 0.9421], ["O", 0.981, 0.5221, 0.9608], ["O", 0.6839, 0.3289, 0.6463], ["O", 0.1157, 0.1376, 0.8553], ["O", 0.3676, 0.6698, 0.9643], ["O", 0.7528, 0.3312, 0.8022], ["O", 0.8652, 0.6852, 0.9656], ["Si", 0.7036, 0.8701, 0.83], ["O", 0.4307, 0.2308, 0.8059], ["Al", 0.2876, 0.242, 0.8342], ["Al", 0.729, 0.133, 0.8752], ["O", 0.6012, 0.1573, 0.8533], ["N", 0.718, 0.9437, 0.8643], ["O", 0.941, 0.247, 0.7632], ["Al", 0.9227, 0.0487, 0.8622], ["O", 0.4638, 0.9669, 0.9643], ["Si", 0.9035, 0.1062, 0.7404], ["O", 0.8092, 0.5827, 0.7248], ["O", 0.099, 0.5308, 0.8567], ["O", 0.7399, 0.7582, 0.7022], ["Al", 0.658, 0.6678, 0.6649], ["Al", 0.8757, 0.3598, 0.7755], ["O", 0.7305, 0.3233, 0.7424], ["Al", 0.0001, 0.3851, 0.8841], ["Si", 0.3966, 0.8746, 0.7309], ["Si", 0.1739, 0.0667, 0.8808], ["O", 0.7957, 0.6892, 0.8793], ["O", 0.4856, 0.0401, 0.741], ["Al", 0.0828, 0.3929, 0.7239], ["O", 0.8983, 0.6826, 0.8288], ["Al", 0.6197, 0.806, 0.7238], ["O", 0.3288, 0.1883, 0.9642], ["N", 0.492, 0.5178, 0.65], ["Al", 0.1585, 0.6052, 0.6663], ["Si", 0.7676, 0.2721, 0.6682], ["O", 0.9945, 0.4884, 0.7413], ["Al", 0.4531, 0.7295, 0.7853], ["Si", 0.17, 0.1676, 0.9487], ["Si", 0.095, 0.9205, 0.6676], ["Si", 0.4156, 0.5045, 0.7407], ["Al", 0.5864, 0.1883, 0.7201], ["N", 0.3569, 0.1593, 0.8673], ["O", 0.9672, 0.9602, 0.8942], ["O", 0.657, 0.8224, 0.966], ["Si", 0.3341, 0.2282, 0.7765], ["N", 0.1107, 0.8785, 0.8676], ["O", 0.9876, 0.7098, 0.9152], ["O", 0.1856, 0.5084, 0.6939], ["N", 0.3126, 0.5755, 0.8094], ["Si", 0.1783, 0.9577, 0.7298], ["O", 0.3703, 0.7782, 0.7598], ["Al", 0.0312, 0.0424, 0.7959], ["N", 0.3746, 0.4108, 0.8562], ["O", 0.7375, 0.9776, 0.7367], ["O", 0.4885, 0.2586, 0.7026], ["O", 0.0481, 0.4533, 0.7992], ["O", 0.8475, 0.2043, 0.6473], ["O", 0.2654, 0.2927, 0.688], ["O", 0.2408, 0.4502, 0.7493], ["O", 0.8241, 0.3085, 0.9034], ["O", 0.171, 0.309, 0.963], ["O", 0.8014, 0.6735, 0.6456], ["O", 0.9734, 0.0342, 0.7609], ["Si", 0.4859, 0.8376, 0.6646], ["O", 0.6325, 0.8233, 0.6498], ["Al", 0.61, 0.2839, 0.8247], ["O", 0.5125, 0.534, 0.9637], ["Si", 0.4806, 0.3585, 0.8736], ["N", 0.6368, 0.4308, 0.851], ["O", 0.9847, 0.7701, 0.6847], ["O", 0.2987, 0.793, 0.9142], ["O", 0.4531, 0.5482, 0.7067], ["O", 0.501, 0.9787, 0.6467], ["Si", 0.0728, 0.8133, 0.8306], ["Al", 0.5552, 0.8384, 0.8883], ["Al", 0.4879, 0.2496, 0.9381], ["O", 0.3539, 0.1746, 0.6476], ["O", 0.6695, 0.1512, 0.6913], ["O", 0.5418, 0.7155, 0.9161], ["N", 0.6538, 0.3162, 0.9598], ["O", 0.1349, 0.4814, 0.9093], ["N", 0.4814, 0.8305, 0.7023], ["N", 0.1976, 0.2386, 0.7973], ["Al", 0.1784, 0.3993, 0.7873], ["O", 0.0362, 0.0246, 0.964], ["O", 0.5742, 0.0134, 0.8986], ["Si", 0.9578, 0.8013, 0.8898], ["O", 0.2605, 0.0857, 0.755], ["Si", 0.5186, 0.6827, 0.9502], ["Si", 0.8856, 0.7471, 0.7132], ["Si", 0.8503, 0.4574, 0.7227], ["O", 0.881, 0.9733, 0.8225], ["O", 0.6445, 0.6873, 0.8339], ["O", 0.5321, 0.6647, 0.756], ["O", 0.5168, 0.3634, 0.9085]]}, "structure_after_r2scan": {"lattice_angstrom": [[9.228, 5.328, 0.0], [-9.228, 5.328, 0.0], [0.0, 0.0, 44.908]], "sites_fractional": [["Si", 0.0003, 0.5044, 0.6084], ["Si", 0.1652, 0.8349, 0.6087], ["Si", 0.0019, 0.0008, 0.6125], ["Si", 0.1637, 0.3336, 0.61], ["Si", 0.3308, 0.6672, 0.6096], ["Si", 0.337, 0.1678, 0.6114], ["Si", 0.4948, 0.4997, 0.6123], ["Si", 0.6611, 0.8315, 0.61], ["Si", 0.4981, 0.9954, 0.6101], ["Si", 0.6681, 0.3323, 0.6105], ["Si", 0.8262, 0.6656, 0.6094], ["Si", 0.8342, 0.1717, 0.6101], ["C", 0.1671, 0.67, 0.5951], ["C", 0.3344, 0.0012, 0.5965], ["C", 0.1679, 0.1673, 0.5973], ["C", 0.3297, 0.4992, 0.5965], ["C", 0.4985, 0.8319, 0.5954], ["C", 0.5013, 0.3349, 0.5976], ["C", 0.6607, 0.6666, 0.5957], ["C", 0.8326, 0.0008, 0.5987], ["C", 0.6644, 0.1641, 0.5964], ["C", 0.8313, 0.5006, 0.596], ["C", 0.9969, 0.8335, 0.5964], ["C", 0.999, 0.3348, 0.5955], ["Si", 0.167, 0.6673, 0.5537], ["Si", 0.334, 0.0006, 0.5543], ["Si", 0.1671, 0.1666, 0.5548], ["Si", 0.3328, 0.4997, 0.5545], ["Si", 0.4997, 0.8327, 0.5538], ["Si", 0.5003, 0.3339, 0.555], ["Si", 0.6648, 0.6664, 0.5542], ["Si", 0.8333, 0.9998, 0.555], ["Si", 0.666, 0.1659, 0.5543], ["Si", 0.8326, 0.5, 0.5541], ["Si", 0.9993, 0.8336, 0.5544], ["Si", 0.9999, 0.3335, 0.5539], ["C", 0.1667, 0.5, 0.5403], ["C", 0.3333, 0.8333, 0.5403], ["C", 0.1667, 1.0, 0.5403], ["C", 0.3333, 0.3333, 0.5403], ["C", 0.5, 0.6667, 0.5403], ["C", 0.5, 0.1667, 0.5403], ["C", 0.6667, 0.5, 0.5403], ["C", 0.8333, 0.8333, 0.5403], ["C", 0.6667, 1.0, 0.5403], ["C", 0.8333, 0.3333, 0.5403], ["C", 0.0, 0.6667, 0.5403], ["C", 0.0, 0.1667, 0.5403], ["Si", 0.1667, 0.5, 0.4981], ["Si", 0.3333, 0.8333, 0.4981], ["Si", 0.1667, 1.0, 0.4981], ["Si", 0.3333, 0.3333, 0.4981], ["Si", 0.5, 0.6667, 0.4981], ["Si", 0.5, 0.1667, 0.4981], ["Si", 0.6667, 0.5, 0.4981], ["Si", 0.8333, 0.8333, 0.4981], ["Si", 0.6667, 1.0, 0.4981], ["Si", 0.8333, 0.3333, 0.4981], ["Si", 0.0, 0.6667, 0.4981], ["Si", 0.0, 0.1667, 0.4981], ["C", 0.1667, 0.6667, 0.484], ["C", 0.3333, 0.0, 0.484], ["C", 0.1667, 0.1667, 0.484], ["C", 0.3333, 0.5, 0.484], ["C", 0.5, 0.8333, 0.484], ["C", 0.5, 0.3333, 0.484], ["C", 0.6667, 0.6667, 0.484], ["C", 0.8333, 0.0, 0.484], ["C", 0.6667, 0.1667, 0.484], ["C", 0.8333, 0.5, 0.484], ["C", 0.0, 0.8333, 0.484], ["C", 0.0, 0.3333, 0.484], ["Si", 0.1667, 0.6667, 0.442], ["Si", 0.3333, 0.0, 0.442], ["Si", 0.1667, 0.1667, 0.442], ["Si", 0.3333, 0.5, 0.442], ["Si", 0.5, 0.8333, 0.442], ["Si", 0.5, 0.3333, 0.442], ["Si", 0.6667, 0.6667, 0.442], ["Si", 0.8333, 0.0, 0.442], ["Si", 0.6667, 0.1667, 0.442], ["Si", 0.8333, 0.5, 0.442], ["Si", 0.0, 0.8333, 0.442], ["Si", 0.0, 0.3333, 0.442], ["C", 1.0, 0.5, 0.4281], ["C", 0.1667, 0.8333, 0.4281], ["C", 0.0, 0.0, 0.4281], ["C", 0.1667, 0.3333, 0.4281], ["C", 0.3333, 0.6667, 0.4281], ["C", 0.3333, 0.1667, 0.4281], ["C", 0.5, 0.5, 0.4281], ["C", 0.6667, 0.8333, 0.4281], ["C", 0.5, 1.0, 0.4281], ["C", 0.6667, 0.3333, 0.4281], ["C", 0.8333, 0.6667, 0.4281], ["C", 0.8333, 0.1667, 0.4281], ["Si", 1.0, 0.5, 0.386], ["Si", 0.1667, 0.8333, 0.386], ["Si", 0.0, 0.0, 0.386], ["Si", 0.1667, 0.3333, 0.386], ["Si", 0.3333, 0.6667, 0.386], ["Si", 0.3333, 0.1667, 0.386], ["Si", 0.5, 0.5, 0.386], ["Si", 0.6667, 0.8333, 0.386], ["Si", 0.5, 1.0, 0.386], ["Si", 0.6667, 0.3333, 0.386], ["Si", 0.8333, 0.6667, 0.386], ["Si", 0.8333, 0.1667, 0.386], ["C", 0.1667, 0.6667, 0.3719], ["C", 0.3333, 0.0, 0.3719], ["C", 0.1667, 0.1667, 0.3719], ["C", 0.3333, 0.5, 0.3719], ["C", 0.5, 0.8333, 0.3719], ["C", 0.5, 0.3333, 0.3719], ["C", 0.6667, 0.6667, 0.3719], ["C", 0.8333, 0.0, 0.3719], ["C", 0.6667, 0.1667, 0.3719], ["C", 0.8333, 0.5, 0.3719], ["C", 0.0, 0.8333, 0.3719], ["C", 0.0, 0.3333, 0.3719], ["H", 0.1667, 0.6667, 0.3481], ["H", 0.3333, 0.0, 0.3481], ["H", 0.1667, 0.1667, 0.3481], ["H", 0.3333, 0.5, 0.3481], ["H", 0.5, 0.8333, 0.3481], ["H", 0.5, 0.3333, 0.3481], ["H", 0.6667, 0.6667, 0.3481], ["H", 0.8333, 0.0, 0.3481], ["H", 0.6667, 0.1667, 0.3481], ["H", 0.8333, 0.5, 0.3481], ["H", 0.0, 0.8333, 0.3481], ["H", 0.0, 0.3333, 0.3481], ["Si", 0.9977, 0.5005, 0.9995], ["Si", 0.1692, 0.8348, 0.0002], ["Si", 0.0037, 0.0003, 0.0005], ["Si", 0.1677, 0.3299, 0.9992], ["Si", 0.3382, 0.6645, 0.0002], ["Si", 0.3335, 0.1693, 0.0021], ["Si", 0.5031, 0.503, 0.0002], ["Si", 0.6683, 0.8334, 0.0016], ["Si", 0.4959, 0.9922, 0.0001], ["Si", 0.6624, 0.3267, 0.9975], ["Si", 0.8355, 0.667, 0.0015], ["Si", 0.8337, 0.1686, 0.9982], ["C", 0.1685, 0.6656, 0.0128], ["C", 0.3339, 0.0017, 0.0139], ["C", 0.1671, 0.1665, 0.0152], ["C", 0.3327, 0.4963, 0.0139], ["C", 0.5005, 0.8315, 0.0153], ["C", 0.5015, 0.3347, 0.0132], ["C", 0.6697, 0.6669, 0.0149], ["C", 0.8364, 0.0023, 0.0127], ["C", 0.6643, 0.1619, 0.0131], ["C", 0.8304, 0.4958, 0.0137], ["C", 0.0025, 0.8342, 0.0146], ["C", 0.0023, 0.3353, 0.0123], ["Si", 0.1668, 0.6658, 0.0557], ["Si", 0.3332, 0.0002, 0.0562], ["Si", 0.1667, 0.1668, 0.0566], ["Si", 0.3327, 0.4989, 0.0559], ["Si", 0.5001, 0.8332, 0.0565], ["Si", 0.5008, 0.334, 0.0558], ["Si", 0.6672, 0.6664, 0.0564], ["Si", 0.8337, 0.0007, 0.0556], ["Si", 0.6662, 0.1655, 0.0554], ["Si", 0.8322, 0.4983, 0.0558], ["Si", 0.0007, 0.8338, 0.0563], ["Si", 0.0006, 0.3342, 0.0554], ["C", 0.1667, 0.5, 0.07], ["C", 0.3333, 0.8333, 0.07], ["C", 0.1667, 1.0, 0.07], ["C", 0.3333, 0.3333, 0.07], ["C", 0.5, 0.6667, 0.07], ["C", 0.5, 0.1667, 0.07], ["C", 0.6667, 0.5, 0.07], ["C", 0.8333, 0.8333, 0.07], ["C", 0.6667, 1.0, 0.07], ["C", 0.8333, 0.3333, 0.07], ["C", 0.0, 0.6667, 0.07], ["C", 0.0, 0.1667, 0.07], ["Si", 0.1667, 0.5, 0.1121], ["Si", 0.3333, 0.8333, 0.1121], ["Si", 0.1667, 1.0, 0.1121], ["Si", 0.3333, 0.3333, 0.1121], ["Si", 0.5, 0.6667, 0.1121], ["Si", 0.5, 0.1667, 0.1121], ["Si", 0.6667, 0.5, 0.1121], ["Si", 0.8333, 0.8333, 0.1121], ["Si", 0.6667, 1.0, 0.1121], ["Si", 0.8333, 0.3333, 0.1121], ["Si", 0.0, 0.6667, 0.1121], ["Si", 0.0, 0.1667, 0.1121], ["C", 0.1667, 0.6667, 0.1262], ["C", 0.3333, 0.0, 0.1262], ["C", 0.1667, 0.1667, 0.1262], ["C", 0.3333, 0.5, 0.1262], ["C", 0.5, 0.8333, 0.1262], ["C", 0.5, 0.3333, 0.1262], ["C", 0.6667, 0.6667, 0.1262], ["C", 0.8333, 0.0, 0.1262], ["C", 0.6667, 0.1667, 0.1262], ["C", 0.8333, 0.5, 0.1262], ["C", 0.0, 0.8333, 0.1262], ["C", 0.0, 0.3333, 0.1262], ["Si", 0.1667, 0.6667, 0.1682], ["Si", 0.3333, 0.0, 0.1682], ["Si", 0.1667, 0.1667, 0.1682], ["Si", 0.3333, 0.5, 0.1682], ["Si", 0.5, 0.8333, 0.1682], ["Si", 0.5, 0.3333, 0.1682], ["Si", 0.6667, 0.6667, 0.1682], ["Si", 0.8333, 0.0, 0.1682], ["Si", 0.6667, 0.1667, 0.1682], ["Si", 0.8333, 0.5, 0.1682], ["Si", 0.0, 0.8333, 0.1682], ["Si", 0.0, 0.3333, 0.1682], ["C", 1.0, 0.5, 0.1821], ["C", 0.1667, 0.8333, 0.1821], ["C", 0.0, 0.0, 0.1821], ["C", 0.1667, 0.3333, 0.1821], ["C", 0.3333, 0.6667, 0.1821], ["C", 0.3333, 0.1667, 0.1821], ["C", 0.5, 0.5, 0.1821], ["C", 0.6667, 0.8333, 0.1821], ["C", 0.5, 1.0, 0.1821], ["C", 0.6667, 0.3333, 0.1821], ["C", 0.8333, 0.6667, 0.1821], ["C", 0.8333, 0.1667, 0.1821], ["Si", 1.0, 0.5, 0.2243], ["Si", 0.1667, 0.8333, 0.2243], ["Si", 0.0, 0.0, 0.2243], ["Si", 0.1667, 0.3333, 0.2243], ["Si", 0.3333, 0.6667, 0.2243], ["Si", 0.3333, 0.1667, 0.2243], ["Si", 0.5, 0.5, 0.2243], ["Si", 0.6667, 0.8333, 0.2243], ["Si", 0.5, 1.0, 0.2243], ["Si", 0.6667, 0.3333, 0.2243], ["Si", 0.8333, 0.6667, 0.2243], ["Si", 0.8333, 0.1667, 0.2243], ["C", 0.1667, 0.6667, 0.2383], ["C", 0.3333, 0.0, 0.2383], ["C", 0.1667, 0.1667, 0.2383], ["C", 0.3333, 0.5, 0.2383], ["C", 0.5, 0.8333, 0.2383], ["C", 0.5, 0.3333, 0.2383], ["C", 0.6667, 0.6667, 0.2383], ["C", 0.8333, 0.0, 0.2383], ["C", 0.6667, 0.1667, 0.2383], ["C", 0.8333, 0.5, 0.2383], ["C", 0.0, 0.8333, 0.2383], ["C", 0.0, 0.3333, 0.2383], ["H", 0.1667, 0.6667, 0.2621], ["H", 0.3333, 0.0, 0.2621], ["H", 0.1667, 0.1667, 0.2621], ["H", 0.3333, 0.5, 0.2621], ["H", 0.5, 0.8333, 0.2621], ["H", 0.5, 0.3333, 0.2621], ["H", 0.6667, 0.6667, 0.2621], ["H", 0.8333, 0.0, 0.2621], ["H", 0.6667, 0.1667, 0.2621], ["H", 0.8333, 0.5, 0.2621], ["H", 0.0, 0.8333, 0.2621], ["H", 0.0, 0.3333, 0.2621], ["O", 0.1643, 0.8434, 0.6452], ["Si", 0.3367, 0.1745, 0.6837], ["O", 0.385, 0.0529, 0.9216], ["N", 0.9849, 0.185, 0.7099], ["O", 0.8422, 0.1922, 0.9625], ["Si", 0.1459, 0.5551, 0.8224], ["Al", 0.0661, 0.176, 0.6743], ["O", 0.1842, 0.1388, 0.9137], ["O", 0.9991, 0.8221, 0.7372], ["N", 0.1654, 0.8221, 0.9613], ["Al", 0.2399, 0.6236, 0.8914], ["Si", 0.3261, 0.895, 0.9402], ["Si", 0.7305, 0.5854, 0.847], ["O", 0.4238, 0.3474, 0.758], ["N", 0.3907, 0.6934, 0.8662], ["Al", 0.4088, 0.5633, 0.8444], ["Al", 0.3332, 0.4558, 0.675], ["O", 0.8724, 0.3963, 0.6898], ["Al", 0.4506, 0.0523, 0.8823], ["O", 0.2292, 0.8182, 0.7226], ["Si", 0.0005, 0.6788, 0.9497], ["N", 0.0205, 0.0073, 0.6511], ["O", 0.9123, 0.1914, 0.867], ["N", 0.3331, 0.6784, 0.6485], ["O", 0.148, 0.7059, 0.8181], ["O", 0.0122, 0.5175, 0.6441], ["O", 0.1579, 0.3351, 0.6469], ["O", 0.0954, 0.9133, 0.8075], ["N", 0.1958, 0.0114, 0.6953], ["O", 0.5827, 0.8391, 0.8053], ["Al", 0.8077, 0.3103, 0.942], ["O", 0.9778, 0.5145, 0.9611], ["O", 0.6843, 0.3202, 0.6465], ["O", 0.1042, 0.1111, 0.8545], ["O", 0.3661, 0.6643, 0.9641], ["O", 0.7411, 0.3054, 0.8023], ["O", 0.8632, 0.6798, 0.9654], ["Si", 0.6923, 0.8463, 0.8299], ["O", 0.4194, 0.2003, 0.8065], ["Al", 0.2766, 0.2149, 0.8341], ["Al", 0.7204, 0.1107, 0.8756], ["O", 0.592, 0.1351, 0.8539], ["N", 0.7087, 0.9218, 0.864], ["O", 0.9198, 0.2079, 0.7649], ["Al", 0.9128, 0.0258, 0.8616], ["O", 0.4594, 0.9572, 0.9645], ["Si", 0.895, 0.08, 0.7404], ["O", 0.8062, 0.558, 0.7243], ["O", 0.0872, 0.5045, 0.8566], ["O", 0.7322, 0.7315, 0.7021], ["Al", 0.658, 0.6594, 0.6639], ["Al", 0.8636, 0.3272, 0.776], ["O", 0.7238, 0.2985, 0.7422], ["Al", 0.99, 0.3642, 0.8845], ["Si", 0.3926, 0.8502, 0.7302], ["Si", 0.1614, 0.043, 0.8809], ["O", 0.7858, 0.6657, 0.8792], ["O", 0.4833, 0.0146, 0.7409], ["Al", 0.081, 0.3724, 0.7239], ["O", 0.8838, 0.6552, 0.8285], ["Al", 0.6091, 0.7742, 0.7241], ["O", 0.3252, 0.1811, 0.9638], ["N", 0.4898, 0.51, 0.6502], ["Al", 0.1582, 0.5817, 0.6664], ["Si", 0.7642, 0.2578, 0.668], ["O", 0.988, 0.4589, 0.7422], ["Al", 0.4421, 0.7025, 0.7854], ["Si", 0.1661, 0.1596, 0.9483], ["Si", 0.0851, 0.9048, 0.6674], ["Si", 0.4089, 0.4766, 0.7422], ["Al", 0.5792, 0.1643, 0.72], ["N", 0.3448, 0.1348, 0.8676], ["O", 0.9614, 0.938, 0.8939], ["O", 0.6537, 0.816, 0.9657], ["Si", 0.3244, 0.1976, 0.7769], ["N", 0.0984, 0.852, 0.8666], ["O", 0.9797, 0.6881, 0.9149], ["O", 0.1864, 0.4884, 0.6943], ["N", 0.3013, 0.5498, 0.8095], ["Si", 0.1719, 0.9321, 0.7295], ["O", 0.3642, 0.7486, 0.7583], ["Al", 0.0197, 0.0145, 0.7951], ["N", 0.3606, 0.3849, 0.8557], ["O", 0.7318, 0.9453, 0.7365], ["O", 0.479, 0.2329, 0.703], ["O", 0.0366, 0.4204, 0.7997], ["O", 0.8456, 0.1936, 0.6469], ["O", 0.2589, 0.2723, 0.688], ["O", 0.2331, 0.4216, 0.7502], ["O", 0.8141, 0.2898, 0.9033], ["O", 0.169, 0.3023, 0.9626], ["O", 0.8001, 0.6663, 0.6446], ["O", 0.9746, 0.0118, 0.7592], ["Si", 0.4832, 0.8257, 0.6641], ["O", 0.6312, 0.8141, 0.6491], ["Al", 0.6, 0.259, 0.8251], ["O", 0.5103, 0.5269, 0.9639], ["Si", 0.4677, 0.3354, 0.8734], ["N", 0.6236, 0.4062, 0.8508], ["O", 0.977, 0.7522, 0.6841], ["O", 0.2922, 0.7814, 0.9139], ["O", 0.4478, 0.5237, 0.7084], ["O", 0.4994, 0.9689, 0.6465], ["Si", 0.0591, 0.7844, 0.83], ["Al", 0.5453, 0.8174, 0.8881], ["Al", 0.4839, 0.2385, 0.9382], ["O", 0.3512, 0.1626, 0.6477], ["O", 0.6648, 0.1351, 0.6906], ["O", 0.5381, 0.6998, 0.9161], ["N", 0.6508, 0.309, 0.9596], ["O", 0.1218, 0.4658, 0.9101], ["N", 0.4787, 0.8088, 0.7016], ["N", 0.1883, 0.2099, 0.7971], ["Al", 0.1692, 0.3707, 0.7881], ["O", 0.0327, 0.0182, 0.964], ["O", 0.5654, 0.9915, 0.8987], ["Si", 0.9486, 0.7771, 0.8893], ["O", 0.2564, 0.0566, 0.7552], ["Si", 0.5162, 0.6744, 0.9503], ["Si", 0.8794, 0.7223, 0.713], ["Si", 0.8465, 0.4325, 0.7231], ["O", 0.869, 0.9488, 0.8217], ["O", 0.6325, 0.6634, 0.8344], ["O", 0.5252, 0.6359, 0.7576], ["O", 0.5061, 0.3471, 0.9083]]}, "definitions": "The barrier for holes is the channel's valence edge less the insulator's, and that for electrons is the insulator's conduction edge less the channel's. By our own rule, the glass's valence edge passes over one filled level for every 20 anions, which in oxides usually puts it 0.2 to 0.7 eV under the highest, and with nitrogen can put it further. Its conduction edge passes over up to as many empty levels that are spread over fewer than ten atoms.", "run_times": ["r²SCAN and HSE06 on the channel's crystal (8 atoms): 8 s on 16 vCPUs (Intel Xeon).", "melt, quench and vibrations of the glass with PET-MAD, 6 runs (124 atoms): 2,225 to 3,241 s each on 4 vCPUs (AMD EPYC).", "r²SCAN relaxation of the glass in the DFT code, 6 runs (124 atoms): 115 to 308 s each on 16 vCPUs (AMD EPYC, Intel Xeon).", "levels of the glass in the DFT code, once with HSE06 and twice with dielectric-dependent PBE0, 6 runs (124 atoms): 202 to 381 s each on 16 vCPUs (AMD EPYC, Intel Xeon).", "melt and quench of the insulator on the channel with PET-MAD, 10 runs (293 atoms): 526 to 2,030 s each on 16 vCPUs (AMD EPYC, Intel Xeon).", "r²SCAN relaxation of the stack in the DFT code, 10 runs (389 atoms): 219 to 579 s each on 16 vCPUs (Intel Xeon)."]}